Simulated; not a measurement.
{"material": "amorphous SiO₂/largely crystalline HfO₂ with an oxide layer of 50% Ga and 50% Ti", "family": "dipole layers between amorphous silica and largely crystalline hafnia", "design": {"dopant": "Ga", "codopant": "Ti", "share": 50}, "added_cations_1e14_per_cm2": {"Ga": 3.63, "Ti": 3.63}, "method": "Learned potentials made this structure. NEP89 quenched the two films, and PET-MAD relaxed them, and then, with every mass set to 25 u, melted the middle of the stack at 5000 K, held it at 3200 K for 4.5 ps, cooled it to 1400 K in 9 ps and then to 100 K, and relaxed it. r²SCAN at 500 eV (PAW, Γ point, dipole correction) then relaxed it for up to 12 steps, towards 0.12 eV/Å. Atoms tagged 0 stayed where the potentials put them, and those tagged 2 moved as one body. The undoped stacks' and crystalline oxides' values were calculated beforehand in the DFT code, with the same PAW files. A threshold shift is the vacuum step of a blank, which is the same stack with a layer of HfO₂, less this stack's.", "check_against_measurements": "This method missed its check: for six elements, differences between mean shifts were 0.32 V off, where 0.25 was allowed and predicting no change gives 0.44. That supports a large change's direction, and not its size. The other quantities are unchecked. No measured shift was compared for Ga. Measured with Ti alone, in other stacks: about +0.25 V for 1 nm of its oxide (Maeng et al., Applied Physics Letters 96, 082905, 2010).", "limits": "There is no silicon channel, gate metal or fixed charge, and the layer was put at the interface by hand. The potentials have no explicit long-range electrostatics. PET-MAD's energies favour large dipoles more than r²SCAN's do, so it probably exaggerates differences between layers. The slab's free faces can set its gap. The melt's height is fixed by an assumed volume for each oxide, which the added thickness mostly repeats.", "note": "This is one small glass. Its step scatters from glass to glass by 0.6 to 1.2 V, depending on the layer, so only the mean of many is a prediction. A state's shares are as the DFT code divides it among the atoms, and another division would give other shares.", "zero_of_the_shifts": "The blank only adds HfO₂ to HfO₂, which should shift nothing, yet its vacuum step lies 0.26 ± 0.05 V from that of the stack with no layer, for an unknown cause. So the zero of these shifts is unsure by about that much, and those from the blank were mostly more negative than the measured ones.", "threshold_shift_of_all_cells_V": {"mean": 0.102, "standard_error": 0.063, "cells": 127, "mean_from_the_stack_with_no_layer": 0.364}, "r2SCAN": {"vacuum_step_hafnia_less_silica_eV": -1.865, "slab_gap_eV": 3.253, "highest_filled_state_shares": {"Si": 0.04, "O": 0.95, "Hf": 0.01, "Ga": 0.0, "Ti": 0.0}, "lowest_empty_state_shares": {"Si": 0.0, "O": 0.2, "Hf": 0.02, "Ga": 0.02, "Ti": 0.76}, "threshold_shift_V": -0.537, "largest_force_left_eV_per_angstrom": 0.128, "dopants": {"Ga": {"effective_coordination_number": 3.91, "oxygen_bond_angstrom": 1.849, "share_of_its_oxygens_on_Si": 0.33, "share_of_its_oxygens_on_Hf": 0.53}, "Ti": {"effective_coordination_number": 4.44, "oxygen_bond_angstrom": 1.888, "share_of_its_oxygens_on_Si": 0.55, "share_of_its_oxygens_on_Hf": 0.45}}, "Si_O_Si_bridges": 38, "oxygens_on_one_Si": 20, "O_O_bonds": 0}, "structure_from_the_learned_potentials": {"cell_angstrom": [10.5, 10.5, 29.0], "elements": "Si O O O O O Si Si Si O O Si O O O O Si O Si O O Si Si O O O Si O O Si O O Si Si O Si O Si O O Si Si Si O O O O O Si O O O O O O O O O Si O O O Si O Si O Si O O O Si O Hf Hf Hf O O O O O O O O O O O O Hf Hf Hf O O Hf Hf Hf O Hf Hf O Hf Hf O O O O O Hf O O O Hf Hf O Hf O O O Hf O Hf O O O O O O O O Hf O O O O O O Hf Hf Hf O Hf O O O O O Ga O O Ti Ga Ti O O O O O Ga O Ti Ti O O Ga O O O", "tags": "1110001011101001010110000001010001111000110010010101001010110110100101012222112221122111111211222121212111221111211122122111122222122121222111221111111111111111111111", "positions_angstrom": [[9.503, 4.57, 11.366], [8.921, 5.188, 10.016], [4.055, 0.102, 9.791], [1.648, 9.165, 5.761], [3.771, 7.743, 5.383], [7.476, 1.032, 6.024], [9.995, 10.383, 13.953], [8.667, 5.42, 8.437], [1.089, 2.347, 16.443], [9.596, 8.468, 11.098], [7.29, 1.854, 13.095], [5.131, 8.196, 6.17], [8.662, 4.845, 12.759], [7.151, 5.95, 8.317], [3.136, 3.356, 7.326], [3.508, 3.934, 14.493], [9.757, 3.975, 6.415], [9.472, 2.957, 11.515], [4.71, 3.02, 7.298], [4.845, 2.512, 12.634], [1.948, 4.476, 9.421], [0.182, 9.459, 6.377], [2.316, 7.725, 6.079], [6.136, 0.165, 8.046], [9.752, 8.157, 6.04], [8.655, 4.036, 7.603], [6.038, 0.501, 6.486], [1.668, 9.37, 10.406], [9.465, 2.635, 5.61], [2.217, 4.692, 15.293], [4.958, 1.707, 6.36], [1.26, 6.576, 5.66], [10.224, 6.617, 6.225], [3.283, 9.35, 10.571], [5.661, 10.496, 13.039], [5.926, 1.384, 12.267], [2.649, 1.79, 16.37], [5.891, 5.716, 7.328], [1.317, 1.88, 8.628], [0.708, 3.971, 7.132], [5.354, 1.056, 9.287], [4.273, 3.961, 13.014], [0.189, 0.71, 8.787], [9.818, 6.382, 7.796], [6.749, 6.282, 14.927], [0.458, 9.828, 7.953], [9.933, 0.17, 5.661], [6.195, 1.234, 10.674], [9.016, 1.282, 6.377], [0.452, 5.193, 11.663], [6.062, 6.858, 6.154], [10.231, 0.427, 10.293], [9.345, 1.273, 7.998], [4.539, 5.926, 8.22], [3.703, 7.86, 9.99], [2.402, 7.455, 7.689], [5.415, 5.107, 12.97], [9.585, 5.311, 5.486], [0.229, 9.628, 11.127], [1.022, 3.596, 15.41], [4.741, 8.423, 7.741], [2.222, 8.456, 14.335], [5.919, 6.575, 13.529], [5.104, 2.772, 8.843], [3.181, 7.994, 13.139], [5.697, 9.625, 5.664], [1.774, 3.389, 8.197], [8.424, 9.806, 13.61], [5.662, 4.224, 6.728], [9.88, 1.491, 13.888], [3.788, 7.325, 8.496], [3.548, 9.261, 12.149], [4.534, 4.437, 23.177], [8.034, 9.69, 23.195], [6.283, 1.773, 22.08], [8.034, 0.658, 21.803], [1.089, 10.457, 18.106], [7.925, 7.26, 18.061], [6.285, 8.396, 23.564], [4.535, 3.184, 21.592], [8.037, 8.439, 21.61], [6.338, 2.019, 19.969], [10.215, 1.537, 16.413], [6.281, 5.585, 23.61], [6.28, 0.339, 23.616], [2.833, 9.771, 19.741], [9.607, 1.997, 19.869], [1.025, 8.745, 19.39], [4.492, 8.596, 19.44], [4.741, 3.294, 19.536], [6.244, 7.303, 19.982], [4.534, 0.657, 21.795], [6.314, 6.0, 18.39], [9.749, 6.147, 18.178], [4.533, 9.692, 23.192], [1.033, 0.658, 21.796], [1.033, 4.439, 23.183], [8.0, 3.349, 19.5], [4.536, 8.437, 21.609], [9.696, 0.781, 18.234], [8.032, 4.437, 23.181], [10.422, 9.624, 15.276], [2.784, 0.342, 23.613], [7.767, 2.08, 17.797], [4.607, 7.467, 13.768], [8.07, 10.099, 17.926], [2.785, 7.027, 22.09], [9.78, 3.145, 23.556], [1.092, 2.686, 18.059], [7.014, 7.285, 12.557], [2.94, 0.755, 18.312], [1.142, 3.839, 19.606], [9.787, 8.398, 23.566], [8.035, 8.708, 19.494], [9.676, 4.568, 19.564], [9.782, 9.784, 19.716], [8.034, 5.913, 21.797], [9.783, 1.776, 22.084], [0.679, 7.837, 17.544], [9.785, 7.028, 22.091], [2.785, 5.586, 23.61], [3.098, 4.554, 19.633], [7.894, 4.697, 17.668], [9.832, 7.304, 19.895], [1.148, 5.469, 18.38], [2.785, 3.146, 23.548], [1.029, 3.185, 21.598], [9.785, 0.341, 23.617], [2.784, 1.774, 22.079], [8.033, 3.186, 21.595], [3.11, 4.179, 11.934], [9.783, 5.586, 23.61], [1.035, 5.91, 21.796], [2.688, 7.304, 19.836], [1.034, 8.436, 21.609], [8.623, 5.745, 14.624], [1.034, 9.692, 23.191], [6.284, 7.028, 22.089], [6.282, 3.144, 23.55], [0.658, 7.751, 15.409], [4.515, 6.995, 18.045], [9.795, 6.168, 16.143], [4.535, 5.91, 21.792], [2.784, 8.398, 23.563], [4.504, 9.988, 17.846], [2.953, 5.968, 18.414], [6.253, 9.77, 19.49], [8.551, 3.696, 14.974], [8.826, 2.788, 13.254], [8.608, 8.147, 12.577], [4.358, 3.259, 16.464], [2.57, 6.839, 12.125], [1.663, 6.046, 14.776], [5.144, 4.368, 17.76], [6.432, 0.26, 16.052], [2.934, 2.027, 19.905], [6.866, 0.021, 14.358], [4.717, 1.969, 17.878], [2.113, 5.38, 11.091], [6.293, 0.412, 17.878], [9.654, 7.322, 13.88], [5.877, 3.123, 15.59], [7.512, 3.296, 16.428], [3.025, 4.763, 16.709], [0.426, 9.994, 12.689], [6.382, 4.633, 19.88]]}, "structure_after_r2SCAN": {"cell_angstrom": [10.5, 10.5, 29.0], "elements": "Si O O O O O Si Si Si O O Si O O O O Si O Si O O Si Si O O O Si O O Si O O Si Si O Si O Si O O Si Si Si O O O O O Si O O O O O O O O O Si O O O Si O Si O Si O O O Si O Hf Hf Hf O O O O O O O O O O O O Hf Hf Hf O O Hf Hf Hf O Hf Hf O Hf Hf O O O O O Hf O O O Hf Hf O Hf O O O Hf O Hf O O O O O O O O Hf O O O O O O Hf Hf Hf O Hf O O O O O Ga O O Ti Ga Ti O O O O O Ga O Ti Ti O O Ga O O O", "tags": "1110001011101001010110000001010001111000110010010101001010110110100101012222112221122111111211222121212111221111211122122111122222122121222111221111111111111111111111", "positions_angstrom": [[9.76, 4.589, 11.289], [8.996, 5.118, 9.99], [4.14, 0.137, 9.819], [1.648, 9.165, 5.761], [3.771, 7.743, 5.383], [7.476, 1.032, 6.024], [10.196, 10.136, 13.929], [8.667, 5.42, 8.437], [1.697, 2.052, 16.296], [9.79, 8.339, 10.961], [7.694, 1.88, 12.728], [5.131, 8.196, 6.17], [8.849, 4.724, 12.646], [7.151, 5.95, 8.317], [3.136, 3.356, 7.326], [3.964, 3.749, 14.4], [9.757, 3.975, 6.415], [10.068, 3.001, 11.459], [4.71, 3.02, 7.298], [5.173, 2.5, 12.42], [1.992, 4.44, 9.44], [0.182, 9.459, 6.377], [2.316, 7.725, 6.079], [6.136, 0.165, 8.046], [9.752, 8.157, 6.04], [8.655, 4.036, 7.603], [6.038, 0.501, 6.486], [1.821, 9.384, 10.366], [9.465, 2.635, 5.61], [2.717, 4.488, 15.257], [4.958, 1.707, 6.36], [1.26, 6.576, 5.66], [10.224, 6.617, 6.225], [3.421, 9.356, 10.57], [5.956, 10.535, 12.968], [6.27, 1.372, 12.128], [3.214, 1.445, 16.1], [5.891, 5.716, 7.328], [1.317, 1.88, 8.628], [0.708, 3.971, 7.132], [5.413, 1.067, 9.268], [4.51, 3.881, 12.851], [0.189, 0.71, 8.787], [9.818, 6.382, 7.796], [7.0, 6.072, 14.785], [0.458, 9.828, 7.953], [9.933, 0.17, 5.661], [6.409, 1.157, 10.537], [9.016, 1.282, 6.377], [0.586, 5.46, 11.576], [6.062, 6.858, 6.154], [10.3, 0.366, 10.306], [9.345, 1.273, 7.998], [4.539, 5.926, 8.22], [3.792, 7.858, 9.986], [2.402, 7.455, 7.689], [5.557, 5.104, 12.75], [9.585, 5.311, 5.486], [0.369, 9.54, 11.06], [1.542, 3.373, 15.372], [4.741, 8.423, 7.741], [2.492, 8.33, 14.297], [6.167, 6.474, 13.413], [5.104, 2.772, 8.843], [3.482, 7.924, 13.106], [5.697, 9.625, 5.664], [1.774, 3.389, 8.197], [8.636, 9.578, 13.535], [5.662, 4.224, 6.728], [10.092, 1.241, 13.855], [3.788, 7.325, 8.496], [3.748, 9.225, 12.135], [5.112, 4.015, 23.008], [8.612, 9.267, 23.027], [6.862, 1.35, 21.912], [8.612, 0.235, 21.634], [1.621, 10.058, 17.923], [8.461, 6.88, 17.907], [6.864, 7.973, 23.396], [5.113, 2.762, 21.424], [8.616, 8.017, 21.441], [6.895, 1.573, 19.734], [10.794, 1.301, 16.331], [6.86, 5.162, 23.441], [6.859, -0.084, 23.448], [3.362, 9.381, 19.563], [10.22, 1.619, 19.655], [1.555, 8.367, 19.244], [5.039, 8.219, 19.291], [5.277, 2.906, 19.37], [6.821, 6.905, 19.833], [5.112, 0.234, 21.626], [6.865, 5.612, 18.248], [10.294, 5.775, 17.998], [5.112, 9.269, 23.023], [1.612, 0.236, 21.627], [1.612, 4.016, 23.014], [8.573, 2.963, 19.324], [5.114, 8.014, 21.44], [10.226, 0.368, 18.036], [8.61, 4.015, 23.012], [10.61, 9.358, 15.254], [3.362, -0.081, 23.444], [8.346, 1.712, 17.622], [4.933, 7.466, 13.73], [8.57, 9.715, 17.811], [3.364, 6.605, 21.921], [10.358, 2.723, 23.387], [1.876, 2.296, 17.922], [7.248, 7.184, 12.442], [3.456, 0.396, 18.146], [1.674, 3.454, 19.451], [10.365, 7.975, 23.397], [8.583, 8.307, 19.346], [10.222, 4.183, 19.383], [10.326, 9.408, 19.565], [8.613, 5.49, 21.628], [10.361, 1.353, 21.916], [1.099, 7.483, 17.405], [10.364, 6.606, 21.922], [3.364, 5.164, 23.442], [3.646, 4.162, 19.495], [8.435, 4.319, 17.504], [10.378, 6.908, 19.743], [1.685, 5.093, 18.226], [3.363, 2.723, 23.379], [1.607, 2.763, 21.43], [10.363, -0.082, 23.448], [3.362, 1.352, 21.91], [8.612, 2.763, 21.427], [3.182, 4.036, 11.95], [10.362, 5.163, 23.442], [1.614, 5.488, 21.628], [3.237, 6.907, 19.679], [1.612, 8.014, 21.44], [8.889, 5.552, 14.512], [1.612, 9.27, 23.023], [6.863, 6.606, 21.92], [6.861, 2.721, 23.381], [0.972, 7.503, 15.296], [5.082, 6.618, 17.923], [10.192, 5.875, 15.964], [5.113, 5.488, 21.623], [3.362, 7.976, 23.394], [5.066, 9.638, 17.752], [3.504, 5.585, 18.273], [6.797, 9.381, 19.413], [9.012, 3.502, 14.819], [9.251, 2.637, 13.092], [8.876, 7.949, 12.458], [4.89, 2.915, 16.29], [2.913, 6.73, 12.124], [2.159, 5.864, 14.794], [5.724, 3.979, 17.602], [6.888, -0.02, 16.007], [3.537, 1.59, 19.78], [7.069, -0.285, 14.295], [5.184, 1.626, 17.707], [2.298, 5.336, 11.094], [6.821, 0.077, 17.863], [9.923, 7.111, 13.764], [6.41, 2.736, 15.425], [8.058, 2.921, 16.26], [3.6, 4.476, 16.627], [0.606, 9.76, 12.648], [6.949, 4.216, 19.732]]}, "run_times": ["melt and quench of 2 cells with the learned potential PET-MAD, 64 runs (166 atoms): 3,446 to 5,649 s each on 4 vCPUs (AMD EPYC).", "r²SCAN relaxation, 128 runs (166 atoms): 92 to 744 s each on 16 vCPUs (AMD EPYC, Intel Xeon).", "HSE06 single point, 4 runs (166 atoms): 446 to 1,304 s each on 16 vCPUs (AMD EPYC, Intel Xeon)."]}